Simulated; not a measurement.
{"formula": "AgRuO4", "space_group": "I-4", "property": "band gap", "method": {"name": "HSE06, without phonons or spin–orbit coupling", "program": "dft", "known_error": "In our one test on a magnet of a 4d or 5d metal HSE06's gap was about 2 eV wider than the measured one, and in 44 magnetic insulators of 3d metals it missed by 0.7 eV on average."}, "notes": ["The least direct gap is taken within one spin.", "An atomic sphere holds only a third to three quarters of a 4d or 5d ion's spin.", "Coordinates of k are in the reciprocal axes of the conventional cell.", "The remaining notes are on the crystal's structure and ground state.", "Without a U, r²SCAN can turn an insulating oxide or halide with moments into a metal.", "r²SCAN can give a metal moments that are too large, or that the real one lacks, and can choose the wrong order."], "caution": "Some of these results are doubtful; see the notes after them.", "structure": {"cell": {"a": 6.535, "c": 4.57}, "sites": [["Ag", "2a", 0, 0, 0], ["Ru", "2c", 0, 0.5, 0.25], ["O", "8g", 0.1171, 0.3183, 0.028]], "relaxed_in": "r²SCAN", "starting_structure": "a calculated one from the Alexandria database"}, "values": {"band_gap_eV": 0.09, "gap_type": "indirect", "valence_top_at": "Γ", "conduction_bottom_at": "zone-boundary point k = (1, 0, 0)", "least_direct_gap_eV": 0.41, "least_direct_gap_at": "Γ", "sizes_of_the_largest_moments_within_atomic_spheres_μB": {"Ru": 0.38}}, "ground_state": {"method": "r²SCAN", "program": "dft", "energy_above_hull_meV_per_atom": 99, "band_gap_eV": 0.0, "magnetic_order": "ferromagnetic", "kind_of_order_is_decided_in_this_method": false}, "notes_on_the_results": {"notes": ["Both edges belong to the majority spin.", "HSE06 can hold up moments and open a false gap in a compound of a 4d or 5d metal that is really a metal, as many ruthenates and molybdates are.", "The remaining notes are on the crystal's structure and ground state.", "Another structure of this formula, one from the Materials Project in space group I4_1/a, lies 83 meV per atom below the crystal.", "The magnetic order is undecided, since the lowest states are too close to rank with confidence.", "The Ru ions lie on a symmetry axis and, by a rough count from the net moment, may have their d level partly filled. Uniform strains that split it led to no clearly lower state, but no run started from a Jahn–Teller distortion that alternates from ion to ion. So r²SCAN could have missed a gap that needs such a distortion, or an order of the orbitals or charges.", "The ground state leaves out spin–orbit coupling, which is strong on Ru, and can change or remove the moments, and with them the order and any gap."]}, "run_times": {"this_property": ["HSE06 single point with band energies, 3 runs (6 atoms, 192 k-points, spin-polarised): from 37 s (bands at 5 k-points) to 62 s (bands at 3 k-points) on 16 vCPUs, summing to 2.4 min.", "PBEsol+U single point, 4 runs (6 atoms, 45 k-points, spin-polarised): 4 to 6 s each on 4 vCPUs (AMD EPYC), summing to 21 s.", "PBEsol+U search for the lowest filling of the orbitals (6 atoms, 45 k-points, spin-polarised, light settings): 16 s on 4 vCPUs (AMD EPYC).", "Together these used 40 vCPU-minutes."]}}